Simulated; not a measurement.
{"step": "RuF5* + H* → RuF4* + HF*", "face": "Ru(0001)", "about": "Part of a network of reactions for the thermal atomic layer deposition of Ru on itself. The slab was cut from the crystal at rev-vdW-DF2's lattice (a = 2.711, c = 4.276 Å), and is 6.4 Å thick, with its lowest 50% of atoms held. In rev-vdW-DF2's tests of this slab with Cl, CO and an adatom, a finer k-mesh than the energies' moved an energy of adsorption by up to 0.01 eV (0.5%), a wider cell (where the site was the same) by 0.01 eV (0.6%), and more held layers by 0.07 eV (3.3%), where the percentages are of those energies' mean size.", "method": "Plane-wave PAW DFT in our DFT code. rev-vdW-DF2 made the structures and vibrations, from starts that learned potentials proposed, and r²SCAN+rVV10, optB88-vdW and RPBE are single points on those structures. optB88-vdW is close kin to rev-vdW-DF2, so their agreement shows little, and RPBE has no dispersion, so it binds large fragments too weakly. A star marks what is adsorbed. Each fragment is alone in its cell on a clean face, where a film that grows is crowded and rough. Energies are electronic, with no zero-point energy unless they say so. The slab is Ru64, with its lowest 32 atoms held, in a cell of 1.02 nm² by 22.5 Å, with a dipole correction. Its k-mesh is 2×2 shifted for structures and 3×3 shifted for energies, which are extrapolated from a Gaussian smearing of 0.2 eV. Each energy had a search for lower electronic states. rev-vdW-DF2's also tested for a magnet, and the other methods have spin only where it found one. Wavenumbers are with the slab held still, so by the reduced mass the stretch of a bond to one of its atoms is too low, by up to about half where that atom is much the lighter. Reactants and products are each at their lowest found, and apart, from runs that aren't among those timed here. For a metal complex that any cycle doses, a whole silane, H2, O2, O3 and N2O, that is only among the forms in which it lands from the gas. Atoms count as bonded within 1.22 times the sum of their covalent radii plus 0.1 Å, and hollows of different stacking aren't told apart.", "search": "The learned potential PET-MAD began 36 scans and 80 guesses with the bonds half made, and refined the lowest, which it also tried at 24 other places. Another learned potential climbed from 32 copies of the lowest tops. DFT tried 2 of the lowest paths, and a lower one may exist. Moves between sites and conformers are taken to be faster than the step. One calculator jumped between all these structures, which is the likely cause of any warning on its trajectory's energy.", "known_errors": ["Against 15 barriers of small molecules on Ru, Rh, Ir and NiAl, derived from measurements (three are those of functionals that match molecular beams, one of them RPBE), the mean absolute error was 0.41 eV (46% of the mean size) in rev-vdW-DF2, 0.50 (55%) in r²SCAN+rVV10, 0.35 (39%) in optB88-vdW and 0.16 (18%) in RPBE. On average rev-vdW-DF2 put the 7 from the gas 0.56 eV (77%) too low, the 5 splittings on the surface 0.29 eV (31%) too low and the 3 recombinations 0.28 eV (22%) too high. In rev-vdW-DF2, 29 differences between them of over 0.2 eV (0.87 on average) were 58% off, and 86% had the right sign. So rev-vdW-DF2 missed our pass mark (0.2 eV and 25%, with differences under 50% off and 85% right in sign). RPBE met it. Trends between faces are barely tested. No measured case had a halogen, a precursor or a large ligand, or was on Mo or a silicide.", "In all 26 whole reactions that were checked against tabulated enthalpies (of metal halides, carbonyls and RuO₄), all four methods put the way from the gaseous precursor to the film too far uphill, by a mean 1.6 to 1.9 eV a molecule (47% to 57% of the mean size). Their spread doesn't show this error, and how it's shared among the steps is unknown.", "A random 162 steps were searched again on PET-MAD alone, about three times as hard and from another seed. In rev-vdW-DF2 its top was over 0.1 eV lower (about 14% of a typical barrier) in 24, and that much higher in 11. Only 10 of the lower ones were converged saddles that lead to the products, and those were at most 0.5 eV lower.", "As a test of the program alone, VASP made r²SCAN+rVV10 single points on the same structures for 1099 steps of smaller fragments without spin. Its barriers differed from our DFT code's by a mean 0.004 eV (0.6% of their mean size), and by at most 0.03."], "outcome": "On the lowest proposed path DFT couldn't converge this step's saddle, so the barrier is only an estimate, which may be too high or too low. The top is no stationary point: DFT relaxed it with its reacting coordinates held where PET-MAD's path was highest, and with springs on any other bond within the adsorbate that was about to part. ", "reaction_energy_eV": {"rev-vdW-DF2": 0.43, "r²SCAN+rVV10": 0.56, "optB88-vdW": 0.36, "RPBE": 0.33, "range": "0.23 eV, 55% of their mean size (0.20 eV without RPBE)", "signs": "agree"}, "in_rev-vdW-DF2": {"apart": {"RuF5*": "Ru to 3 Ru; F to 1 Ru (×4)", "H*": "H to 3 Ru", "RuF4*": "Ru to 1 Ru; F to 1 Ru (×4)", "HF*": "no bond to the slab"}, "at_the_top": {"bonds_to_the_slab_Å": {"Ru1–Ru(s)": [2.36], "F2–Ru(s)": [2.03], "F3–Ru(s)": [2.07], "F5–Ru(s)": [2.1], "F6–Ru(s)": [2.24]}, "own_bonds_Å": {"Ru1–F2": 2.27, "Ru1–F3": 2.27, "Ru1–F4": 2.04, "Ru1–F5": 2.04, "Ru1–F6": 2.0, "F4–H7": 1.26}, "bader_charge_e": -1.5, "bader_charges_e": {"Ru1": 1.29, "F2": -0.61, "F3": -0.62, "F4": -0.59, "F5": -0.6, "F6": -0.6, "H7": 0.22}, "work_function_eV": {"clean": 5.3, "with_it": 5.74}, "d_band_centre_of_the_bonded_atoms_when_clean_eV": -1.46, "moment_of_the_cell_μB": 1.24, "largest_move_of_a_slab_atom_Å": 0.06, "wavenumbers_cm-1": "923i 153i 71 84 101 190 196 216 233 250 268 300 319 332 343 364 378 427 462 551 653", "structure_Å": "Ru1 0.00 0.00 2.27; F2 -1.40 -1.78 2.03; F3 -2.21 0.48 2.03; F4 -0.25 1.97 2.70; F5 1.00 -1.76 2.08; F6 1.92 0.56 2.18; H7 -0.19 2.50 1.57; Ru(s) -0.13 0.42 -0.05; Ru(s) -1.52 -1.97 0.01; Ru(s) -2.83 0.42 0.05; Ru(s) 1.24 -1.98 0.00; Ru(s) 2.58 0.43 0.05"}}, "run_times": ["a search for a fragment's poses with the learned potential PET-MAD (70 atoms): 633 s on 16 vCPUs (AMD EPYC).", "a search for a step's saddles with the learned potential PET-MAD (71 atoms): 4,545 s on 16 vCPUs (AMD EPYC).", "rev-vdW-DF2 search for a saddle and its ends in our DFT code, with the learned potential PET-MAD choosing the steps (71 atoms): 3,533 s on 16 vCPUs (AMD EPYC).", "rev-vdW-DF2 relaxation of a slab in our DFT code (64 atoms): 29 s on 16 vCPUs (AMD EPYC).", "rev-vdW-DF2 single point on a slab in our DFT code, with a search for lower electronic states, 3 runs (64 to 71 atoms): 16 to 459 s each on 16 vCPUs (AMD EPYC).", "r²SCAN+rVV10 single point on a slab in our DFT code, with a search for lower electronic states, 2 runs (64 to 71 atoms): 130 to 1,007 s each on 16 vCPUs (AMD EPYC).", "optB88-vdW single point on a slab in our DFT code, with a search for lower electronic states, 2 runs (64 to 71 atoms): 32 to 422 s each on 16 vCPUs (AMD EPYC).", "RPBE single point on a slab in our DFT code, with a search for lower electronic states, 2 runs (64 to 71 atoms): 24 to 255 s each on 16 vCPUs (AMD EPYC).", "searches for saddles and their ends with a learned potential, and not DFT (71 atoms): 21 s on one shared H100.", "rev-vdW-DF2 force constants of an adsorbate by finite differences in our DFT code, 2 runs (71 atoms): 470 to 639 s each on 16 vCPUs (AMD EPYC)."]}